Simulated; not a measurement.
{"formula": "CsPaB2O6", "space_group": "Pmn2_1", "property": "band gap", "method": {"name": "HSE06, without phonons or spin–orbit coupling, but for the values that name the coupling", "program": "dft", "known_error": "In our three tests on gaps that end in an empty f level, HSE06 without spin–orbit coupling lay 0 to 1.1 eV above the measured optical gap."}, "notes": ["The change that spin–orbit coupling makes to the gap is from HSE06 made self-consistent with it.", "Coordinates of k are in the reciprocal axes of the conventional cell.", "The remaining notes are on the crystal's structure and ground state.", "Few compounds of Pa have been made, so a missing competing phase is likelier than usual."], "values": {"band_gap_eV": 5.25, "gap_type": "indirect", "valence_top_at": "Γ", "conduction_bottom_at": "zone-boundary point k = (0, 0.5, 0)", "least_direct_gap_eV": 5.39, "least_direct_gap_at": "Γ", "band_gap_with_spin_orbit_eV": 4.85, "least_direct_gap_with_spin_orbit_eV": 5.07}, "structure": {"cell": {"a": 7.822, "b": 4.22, "c": 10.405}, "sites": [["Cs", "2a", 0, 0.0516, 0], ["Pa", "2a", 0, 0.3958, 0.3996], ["B", "4b", 0.1613, 0.5174, 0.6847], ["O", "2a", 0, 0.5377, 0.7426], ["O", "2a", 0, 0.8953, 0.3993], ["O", "4b", 0.1834, 0.4125, 0.5622], ["O", "4b", 0.2041, 0.3875, 0.2574]], "relaxed_in": "r²SCAN", "starting_structure": "a guess, made by putting other elements into another crystal's structure, and relaxing or resizing it with learned potentials"}, "ground_state": {"method": "r²SCAN", "program": "dft", "energy_above_hull_meV_per_atom": 7, "band_gap_eV": 3.63, "band_gap_with_spin_orbit_eV": 3.26, "magnetic_order": "none"}, "run_times": {"this_property": ["HSE06 single point with band energies, 2 runs (20 atoms): 75 s (18 k-points, bands at 2 k-points) and 2.6 min (20 k-points, bands at 7 k-points) on 16 vCPUs (Intel Xeon).", "HSE06+SOC single point with band energies (20 atoms, 18 k-points, bands at 2 k-points): 5.0 min on 32 vCPUs (Intel Xeon).", "Together these used 3.7 vCPU-hours."]}}